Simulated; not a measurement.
{"formula": "SrAlTaO5", "space_group": "C2/c", "property": "infrared spectrum", "method": {"name": "r²SCAN, from the harmonic vibrations at Γ and the Born charges", "program": "dft", "known_error": "In our tests of r²SCAN on 200 measured infrared and Raman lines of 41 crystals, half of the frequencies were within 1.6% and nine in ten within 7%, soft ones worst, but no intensity was compared with a measurement."}, "notes": ["By symmetry, the optical modes are 9Ag + 12Bg, seen in Raman spectra alone; and 11Au + 13Bu, seen in infrared spectra alone.", "Only a few kinds of bond are examined in naming a mode's motion, so it may also stretch others.", "The lines are at their harmonic, transverse frequencies. Stability away from Γ wasn't calculated. Intensities are areas, averaged over directions and for a mole of the formula as it's written. A relative one has the largest as 100, and is null where symmetry forbids the line. Brackets give the direction of the field that is absorbed. Only the main shares of the kinetic energy are given.", "The values leave out spin–orbit coupling.", "The remaining notes are on the crystal's structure and ground state.", "In a wide-gap oxide of Ti, V, Nb, Ta, Mo or W, the gap in r²SCAN is typically 0 to 15% below the measured edge of absorption, by our tests."], "values": {"infrared_active_lines": 24, "strongest_line_cm-1": 567, "its_intensity_km_per_mol": 1674, "total_intensity_km_per_mol": 8960, "highest_polar_longitudinal_frequency_cm-1": 865, "lines": [{"frequency_cm-1": 61, "symmetry": "Bu (⊥ b)", "relative_intensity": 3, "raman_active": false, "kinetic_energy": "Sr 67%, Ta 26%"}, {"frequency_cm-1": 68, "symmetry": "Bg", "relative_intensity": null, "raman_active": true, "kinetic_energy": "Sr 91%"}, {"frequency_cm-1": 109, "symmetry": "Bu (⊥ b)", "relative_intensity": 10, "raman_active": false, "kinetic_energy": "Ta 70%"}, {"frequency_cm-1": 114, "symmetry": "Bg", "relative_intensity": null, "raman_active": true, "kinetic_energy": "O 78%, Al 16%"}, {"frequency_cm-1": 125, "symmetry": "Au (∥ b)", "relative_intensity": 0, "raman_active": false, "kinetic_energy": "Ta 72%, O 18%"}, {"frequency_cm-1": 150, "symmetry": "Ag", "relative_intensity": null, "raman_active": true, "kinetic_energy": "Sr 72%, O 23%"}, {"frequency_cm-1": 158, "symmetry": "Bu (⊥ b)", "relative_intensity": 27, "raman_active": false, "kinetic_energy": "Sr 35%, O 33%, Ta 18%"}, {"frequency_cm-1": 165, "symmetry": "Bg", "relative_intensity": null, "raman_active": true, "kinetic_energy": "Sr 94%"}, {"frequency_cm-1": 176, "symmetry": "Bu (⊥ b)", "relative_intensity": 22, "raman_active": false, "kinetic_energy": "O 36%, Ta 35%, Sr 27%"}, {"frequency_cm-1": 194, "symmetry": "Au (∥ b)", "relative_intensity": 0, "raman_active": false, "kinetic_energy": "Ta 48%, Sr 42%"}, {"frequency_cm-1": 210, "symmetry": "Bg", "relative_intensity": null, "raman_active": true, "kinetic_energy": "O 90%"}, {"frequency_cm-1": 228, "symmetry": "Au (∥ b)", "relative_intensity": 0, "raman_active": false, "kinetic_energy": "Ta 50%, O 33%, Sr 16%"}, {"frequency_cm-1": 233, "symmetry": "Bu (⊥ b)", "relative_intensity": 3, "raman_active": false, "kinetic_energy": "O 81%"}, {"frequency_cm-1": 244, "symmetry": "Ag", "relative_intensity": null, "raman_active": true, "kinetic_energy": "O 64%, Sr 27%"}, {"frequency_cm-1": 263, "symmetry": "Au (∥ b)", "relative_intensity": 12, "raman_active": false, "kinetic_energy": "O 70%, Ta 19%"}, {"frequency_cm-1": 264, "symmetry": "Bu (⊥ b)", "relative_intensity": 10, "raman_active": false, "kinetic_energy": "O 81%"}, {"frequency_cm-1": 286, "symmetry": "Ag", "relative_intensity": null, "raman_active": true, "kinetic_energy": "O 86%"}, {"frequency_cm-1": 290, "symmetry": "Bg", "relative_intensity": null, "raman_active": true, "kinetic_energy": "O 71%, Al 28%"}, {"frequency_cm-1": 291, "symmetry": "Bu (⊥ b)", "relative_intensity": 60, "raman_active": false, "kinetic_energy": "O 73%, Ta 21%"}, {"frequency_cm-1": 303, "symmetry": "Au (∥ b)", "relative_intensity": 26, "raman_active": false, "kinetic_energy": "O 67%, Ta 19%"}, {"frequency_cm-1": 324, "symmetry": "Bu (⊥ b)", "relative_intensity": 0, "raman_active": false, "kinetic_energy": "O 85%"}, {"frequency_cm-1": 347, "symmetry": "Ag", "relative_intensity": null, "raman_active": true, "kinetic_energy": "O 100%"}, {"frequency_cm-1": 359, "symmetry": "Bg", "relative_intensity": null, "raman_active": true, "kinetic_energy": "O 73%, Al 26%"}, {"frequency_cm-1": 373, "symmetry": "Au (∥ b)", "relative_intensity": 32, "raman_active": false, "kinetic_energy": "O 89%"}, {"frequency_cm-1": 393, "symmetry": "Bg", "relative_intensity": null, "raman_active": true, "kinetic_energy": "O 84%"}, {"frequency_cm-1": 404, "symmetry": "Au (∥ b)", "relative_intensity": 9, "raman_active": false, "kinetic_energy": "O 84%"}, {"frequency_cm-1": 433, "symmetry": "Bu (⊥ b)", "relative_intensity": 24, "raman_active": false, "kinetic_energy": "O 47%, Al 46%"}, {"frequency_cm-1": 442, "symmetry": "Ag", "relative_intensity": null, "raman_active": true, "kinetic_energy": "O 96%"}, {"frequency_cm-1": 453, "symmetry": "Au (∥ b)", "relative_intensity": 2, "raman_active": false, "kinetic_energy": "O 83%"}, {"frequency_cm-1": 495, "symmetry": "Ag", "relative_intensity": null, "raman_active": true, "kinetic_energy": "O 69%, Al 31%"}, {"frequency_cm-1": 499, "symmetry": "Au (∥ b)", "relative_intensity": 0, "raman_active": false, "kinetic_energy": "O 64%, Al 30%"}, {"frequency_cm-1": 503, "symmetry": "Bg", "relative_intensity": null, "raman_active": true, "kinetic_energy": "O 64%, Al 35%"}, {"frequency_cm-1": 507, "symmetry": "Bu (⊥ b)", "relative_intensity": 21, "raman_active": false, "kinetic_energy": "O 61%, Al 33%"}, {"frequency_cm-1": 525, "symmetry": "Ag", "relative_intensity": null, "raman_active": true, "kinetic_energy": "O 91%"}, {"frequency_cm-1": 542, "symmetry": "Bg", "relative_intensity": null, "raman_active": true, "kinetic_energy": "O 74%, Al 25%"}, {"frequency_cm-1": 567, "symmetry": "Bu (⊥ b)", "relative_intensity": 100, "raman_active": false, "kinetic_energy": "O 98%"}, {"frequency_cm-1": 672, "symmetry": "Bu (⊥ b)", "relative_intensity": 63, "raman_active": false, "kinetic_energy": "O 68%, Al 32%", "motion": "stretches Al–O"}, {"frequency_cm-1": 695, "symmetry": "Au (∥ b)", "relative_intensity": 73, "raman_active": false, "kinetic_energy": "O 64%, Al 35%", "motion": "stretches Al–O"}, {"frequency_cm-1": 710, "symmetry": "Bg", "relative_intensity": null, "raman_active": true, "kinetic_energy": "O 74%, Al 26%", "motion": "stretches Al–O"}, {"frequency_cm-1": 714, "symmetry": "Bu (⊥ b)", "relative_intensity": 34, "raman_active": false, "kinetic_energy": "O 74%, Al 26%", "motion": "stretches Al–O"}, {"frequency_cm-1": 720, "symmetry": "Bg", "relative_intensity": null, "raman_active": true, "kinetic_energy": "O 84%, Al 16%", "motion": "stretches Al–O"}, {"frequency_cm-1": 730, "symmetry": "Ag", "relative_intensity": null, "raman_active": true, "kinetic_energy": "O 73%, Al 27%", "motion": "stretches Al–O"}, {"frequency_cm-1": 779, "symmetry": "Au (∥ b)", "relative_intensity": 0, "raman_active": false, "kinetic_energy": "O 97%", "motion": "stretches Al–O"}, {"frequency_cm-1": 848, "symmetry": "Ag", "relative_intensity": null, "raman_active": true, "kinetic_energy": "O 99%", "motion": "stretches Al–O"}, {"frequency_cm-1": 941, "symmetry": "Bg", "relative_intensity": null, "raman_active": true, "kinetic_energy": "O 93%"}]}, "structure": {"cell": {"a": 6.876, "b": 9.124, "c": 7.438, "beta": 114.41}, "sites": [["Sr", "4e", 0, 0.3315, 0.25], ["Al", "4e", 0, 0.6861, 0.25], ["Ta", "4a", 0, 0, 0], ["O", "4e", 0, 0.0642, 0.25], ["O", "8f", 0.0937, 0.2027, 0.6068], ["O", "8f", 0.1979, 0.4357, 0.9059]], "relaxed_in": "r²SCAN", "starting_structure": "a calculated one from the Alexandria database"}, "ground_state": {"method": "r²SCAN", "program": "dft", "energy_above_hull_meV_per_atom": 9, "magnetic_order": "none"}, "notes_on_the_results": {"notes": ["The Born charges, as means over directions and each element's atoms, are 2.48 for Sr, 3.05 for Al, 6.67 for Ta and −2.44 for O. A line's dipole needn't follow from the mean Born charges, since their principal values run from 5.58 to 8.13 for Ta and from −5.87 to −1.08 for O."]}, "run_times": {"this_property": ["r²SCAN DFPT Γ-point phonons, permittivity and Born charges with their ground state (16 atoms, 45 k-points, further k-points of its own for the field's response): 2.1 min on 4 vCPUs (Intel Xeon Platinum 8488C)."]}}